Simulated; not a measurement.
{"formula": "YCo2BP", "space_group": "I4mm", "property": "orbital make-up of the electronic states", "method": {"name": "r²SCAN, with Löwdin's projections of the states", "program": "our DFT code", "known_error": "In our tests on 61 crystals, our DFT code and VASP agreed within 0.05 eV on a centre and 1 point on a share nine times in ten, but another choice of orbitals often changes a share by 10 to 60% of itself, and typically moves a centre by 0.1 eV, or by 0.3 for an early metal's d and 0.7 for a metal's p."}, "notes": ["Our DFT code projects the states on free atoms' orbitals, made orthogonal by Löwdin's method, and our own script averages over energy, so counts and shares are approximate.", "A shell's centre is the mean energy of the middle 80% of its filled states, over all its element's atoms, and its marks are the means around their 10% and 90% points. Its count includes its share of the bonds, so a formally empty shell has one too.", "Energies are from the Fermi level, and states are counted down to −12 eV, or −17 for Y 4d, B 2p and P 3p. A shell may have gaps between its marks, so its centre is a mean and needn't be a level. Weight in a distant band can pull a mark far out, and the centre too.", "Densities of states are of both spins, and are converged to about 5%, except beside narrow peaks and in dips. Those at the Fermi level are averaged over about 0.1 eV, so beside a steep edge they take in its tail.", "The rest of the states lies in shells that aren't named, such as most elements' outer s, or in no orbital, as between the atoms. Most metals' empty p shells aren't projected on, so their neighbours' counts and shares take in part of that weight.", "The d shell of Y is wide enough to take in part of the neighbours' states, so its weight in the filled states and at the Fermi level can be too high.", "The remaining notes are on the crystal's structure and ground state.", "r²SCAN puts the magnetic metals Cr, Fe and Co too low in energy beside many of their compounds, so one that has been made can seem unstable, most of all where that element is among its competing phases."], "values": {"filled_shells": {"Y 4d": {"electrons_per_atom": 2.2, "centre_eV": -3.41, "lower_mark_eV": null, "upper_mark_eV": -0.4}, "Co 3d": {"electrons_per_atom": 7.9, "centre_eV": -2.46, "lower_mark_eV": -4.8, "upper_mark_eV": -1.0}, "B 2p": {"electrons_per_atom": 2.5, "centre_eV": -3.79, "lower_mark_eV": -6.2, "upper_mark_eV": -2.1}, "P 3p": {"electrons_per_atom": 3.7, "centre_eV": -4.9, "lower_mark_eV": -6.7, "upper_mark_eV": -1.9}}, "states_at_the_fermi_level_per_eV_per_atom": 0.39, "mean_states_per_eV_per_atom_in_ranges_from_the_fermi_level": {"−1.5 to 0 eV": 0.67, "−0.3 to 0 eV": 0.4, "0 to 0.3 eV": 0.52, "0 to 1.5 eV": 0.53}, "shares_at_the_fermi_level_percent": {"Co 3d": 54, "Y 4d": 22, "P 3p": 12, "B 2p": 3, "the rest": 9}, "states_at_the_fermi_level_per_eV_per_atom_of_its_element": {"Y 4d": 0.43, "Co 3d": 0.53, "B 2p": 0.067, "P 3p": 0.24}}, "structure": {"cell": {"a": 3.617, "c": 9.741}, "sites": [["Y", "2a", 0, 0, 0], ["Co", "4b", 0, 0.5, 0.2365], ["B", "2a", 0, 0, 0.6431], ["P", "2a", 0, 0, 0.3633]], "relaxed_in": "r²SCAN", "starting_structure": "a calculated one from the Open Quantum Materials Database"}, "ground_state": {"method": "r²SCAN", "program": "our DFT code", "energy_above_hull_meV_per_atom": 100, "magnetic_order": "none"}, "notes_on_the_results": {"notes": ["Part of Y 4d lies far down, among the s bands, which pull its lower mark down to −9.2 eV, so that isn't given as a value.", "Within 1.5 eV of the Fermi level the density of states, per eV and atom and averaged over about 0.1 eV, is highest (1.12) at the lower end of that range. Within 1.5 eV of the Fermi level it is lowest (0.29) at the upper end of that range."]}, "run_times": {"this_property": ["Our DFT code, r²SCAN single point with density of states (5 atoms, 11×11×11 k-mesh, 19×19×19 k-mesh for the density of states): 42 s on 4 vCPUs (AMD EPYC)."]}}